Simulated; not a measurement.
{"formula": "TaPt2Cu", "space_group": "Pmmn", "property": "electric field gradients and quadrupole couplings", "method": {"name": "r²SCAN", "program": "dft", "known_error": "These runs use's own PAW data, which differ from the ground state's."}, "notes": ["The gradients are for atoms at rest. Vzz is the tensor's principal value of largest size. A coupling is the size of eQVzz/h, for the isotope's tabulated quadrupole moment Q (Stone, IAEA, INDC(NDS)-0833, 2021).", "Spin–orbit coupling is left out, which can move the gradients at and beside Ta and Pt. In our tests it moved some heavy elements' by next to nothing, and Bi's in Bi₂Se₃ by over half.", "We haven't compared a gradient at Pt with measurement, so the known error doesn't cover it."], "caution": "Some of these results are doubtful; see the notes after them.", "structure": {"origin_choice": 2, "cell": {"a": 4.551, "b": 5.493, "c": 4.737}, "sites": [["Ta", "2a", 0.25, 0.25, 0.1615], ["Pt", "4e", 0.25, 0.5013, 0.6815], ["Cu", "2b", 0.25, 0.75, 0.1765]], "relaxed_in": "r²SCAN", "starting_structure": "a calculated one from the Open Quantum Materials Database"}, "values": {"sites": {"Ta": {"Vzz_1e21_V_per_m2": 5.12, "asymmetry": 0.1, "isotope": "181Ta", "quadrupole_coupling_size_MHz": 393, "highest_NQR_line_MHz": 84.1}, "Pt": {"Vzz_1e21_V_per_m2": 5.64, "asymmetry": 0.34, "Vzz_axis": "along its bonds to Cu and Ta"}, "Cu": {"Vzz_1e21_V_per_m2": 2.2, "asymmetry": 0.33, "isotope": "63Cu", "quadrupole_coupling_size_MHz": 11.7, "highest_NQR_line_MHz": 5.96}}}, "ground_state": {"method": "r²SCAN", "program": "dft", "energy_above_hull_meV_per_atom": 0, "magnetic_order": "none"}, "notes_on_the_results": {"notes": ["By Löwdin's projections in the DFT code, Pt's d orbitals hold 8.92 electrons, and dxy + dx²−y² − (dxz + dyz)/2 − dz² is −0.01, with z along the axis of Vzz. These counts move charge from anions to cations, so they compare only between sites with like neighbours, and to about 0.03 electron. A positive imbalance makes Vzz more positive, but uneven p orbitals, which aren't counted, often outweigh it.", "The gradient at Pt is what is left of large parts that cancel.", "At Ta and Cu, a coarser mesh of k-points may change the gradient by up to a quarter, or by 0.04 × 10²¹ V/m² where it is small."]}, "run_times": {"this_property": ["r²SCAN single point with electric field gradients (8 atoms, 3,380 k-points): 3.0 min on 4 vCPUs (Intel Xeon).", "r²SCAN single point with electric field gradients on a coarser k-mesh as a check (8 atoms, 1,584 k-points): 78 s on 4 vCPUs (Intel Xeon).", "r²SCAN single point (8 atoms, 784 k-points): 27 s on 4 vCPUs (AMD EPYC).", "Together these used 19 vCPU-minutes."]}}